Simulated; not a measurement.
{"formula": "Tl2CuSbS4", "space_group": "I-4", "property": "refractive index and optical absorption", "method": {"name": "r²SCAN+rVV10 by independent particles, moved to HSE06's gap, without excitons, local fields, phonons or spin–orbit coupling", "program": "dft", "known_error": "In our tests on 54 crystals with direct gaps over 1.2 eV, it missed the refractive index measured below the gap by 3% on average, while Abbe numbers were about a quarter too high, and absorption near the edge was often only half the measured."}, "notes": ["Local fields, which are strong in a molecule or a molecular ion, would lower the index most along its bonds, and can halve the birefringence. If p, d or f levels of Tl and Sb form a band edge, spin–orbit coupling mixes them, which can shrink the spread between polarisations.", "The onsets share the error of HSE06's gap. In our tests on 80 compounds of Cu or Ag, HSE06 missed the measured gap by 0.35 eV on average, and was usually too narrow.", "Coordinates of k are in the reciprocal axes of the conventional cell.", "The remaining notes are on the crystal's structure and ground state.", "r²SCAN+rVV10 puts Cu's and Ag's filled d levels too high, so such a compound's gap is typically 0.6 to 1.1 eV too narrow, and can close."], "structure": {"cell": {"a": 7.181, "c": 7.89}, "sites": [["Tl", "2a", 0, 0, 0], ["Tl", "2c", 0, 0.5, 0.25], ["Cu", "2b", 0, 0, 0.5], ["Sb", "2d", 0, 0.5, 0.75], ["S", "8g", 0.1518, 0.2586, 0.595]], "relaxed_in": "r²SCAN+rVV10", "starting_structure": "a calculated one from the Alexandria database"}, "values": {"refractive_index_at_long_wavelengths": 2.93, "electronic_permittivity": 8.58, "refractive_index_at_589_nm": 3.68, "refractive_index_at_589_nm_by_polarisation": {"across c": 3.76, "along c": 3.52}, "birefringence_at_long_wavelengths": 0.374, "birefringence_at_589_nm": 0.241, "abbe_number": null, "onset_of_direct_absorption_at_1_per_μm_eV": 1.65, "onset_above_band_gap_eV": 0.08, "onset_of_direct_absorption_at_10_per_μm_eV": 1.97, "direct_absorption_at_589_nm_per_μm": 27, "efficiency_of_an_ideal_solar_cell_0.5_μm_thick_by_direct_absorption_percent": 27.9}, "ground_state": {"method": "r²SCAN+rVV10", "program": "dft", "energy_above_hull_meV_per_atom": 47, "magnetic_order": "none"}, "notes_on_the_results": {"notes": ["Every transition is moved up by 0.69 eV, which makes the least direct gap 1.64 eV, as in HSE06. The band gap in HSE06 is 1.57 eV, and without phonons nothing is absorbed between the two.", "The transition across r²SCAN+rVV10's least direct gap, at the zone-boundary point k = (0.5, 0.5, 0.5), is allowed: its Kane energy 2|p|²/m is 1.12 eV, as a mean over polarisations (1.7 across c and 0.00 along c).", "Some polarisation reaches 1 per μm at 1.64 eV, and at 1.87 eV all of them do, a spread of 0.22 eV. By axis, it is first reached at 1.64 eV across c and 1.87 eV along c.", "Up to 9 eV, the mean ε₂, smoothed by 0.1 eV, has peaks of 9.0 at 2.2 eV, 8.8 at 4.1 eV, 10 at 5.2 eV and 9.1 at 5.9 eV.", "Light of 589 nm lies above the direct gap, so the index there is the real part of a complex one, which we haven't tested and which can change fast with the wavelength. The mean index doesn't rise from 656 nm to 486, where it is 3.69 and 2.70, so it has no Abbe number.", "Sunlight (AM1.5G) offers 26.4 mA/cm² above the band gap of 1.57 eV, of which a film 500 nm thick on a mirror, with no reflection at its front, absorbs 23.8 by direct transitions. With only the radiative loss of a perfect absorber with that gap, a film's efficiency would be 27.9%.", "Spin–orbit coupling, which is left out, narrows the band gap by 0.05 eV, but hardly changes the least direct one."]}, "run_times": {"this_property": ["HSE06 single point with band energies (8 atoms, 108 k-points, bands at 5 k-points): 17 s on 16 vCPUs (AMD EPYC).", "r²SCAN+rVV10 single point with independent-particle optics (8 atoms, 192 k-points, 48-point k-mesh for the optics, 80 bands, k·p interpolation between the k-points): 62 s on 4 vCPUs (Intel Xeon).", "r²SCAN+rVV10 single point with independent-particle optics (8 atoms, 192 k-points, 1 k-point for the optics, 13 empty bands): 50 s on 4 vCPUs (Intel Xeon).", "Together these used 12 vCPU-minutes."]}}